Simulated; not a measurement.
{"formula": "V3O4F2", "space_group": "Pmn2_1", "property": "effective masses", "method": {"name": "r²SCAN+U without spin–orbit coupling or phonons, as the bare bands' conductivity masses, averaged over each edge's carriers at 300 K", "program": "The DFT code and BoltzTraP2 26.3.1"}, "notes": ["A carrier's mass is the harmonic mean over directions.", "The distance to the next band is the least at one k-point, among the states within 0.1 eV of the edge.", "A density-of-states mass is that of one band with both spins which would hold as many carriers.", "The moments are held in their order, which a real crystal may have lost at 300 K. Another order, even of nearly the same energy, can halve or double a heavy mass.", "These masses can depend strongly on the U, and with the same U two codes differed by a quarter in one of our tests. Real carriers in such a crystal may hop as small polarons, which are left out.", "Coordinates of k are in the reciprocal axes of the conventional cell.", "The remaining notes are on the crystal's structure and ground state.", "In our tests on oxides, the gap in r²SCAN with a U missed measured ones by 0.5 eV on average, and was about as often too wide as too narrow.", "r²SCAN+U can choose the wrong magnetic order, or give one to a crystal that really has none."], "caution": "Some of these results are doubtful; see the notes after them.", "structure": {"cell": {"a": 3.017, "b": 4.606, "c": 13.656}, "sites": [["V", "2a", 0, 0.1911, 0], ["V", "2a", 0, 0.2548, 0.3271], ["V", "2a", 0, 0.3034, 0.6513], ["O", "2a", 0, 0.5235, 0.0913], ["O", "2a", 0, 0.5521, 0.7566], ["O", "2a", 0, 0.9292, 0.8926], ["O", "2a", 0, 0.9911, 0.5653], ["F", "2a", 0, 0.5828, 0.4273], ["F", "2a", 0, 0.9253, 0.2254]], "relaxed_in": "r²SCAN+U (U = 1 eV on V)", "starting_structure": "a calculated one from the Materials Project"}, "values": {"electron_mass_mₑ": 6.7, "electron_masses_by_direction_mₑ": {"along a": 4.3, "along c": 8.6, "along b": 10}, "electron_density_of_states_mass_mₑ": 5.5, "effective_density_of_conduction_states_at_300_K_per_cm3": 3.2e+20, "conduction_bottom_at": "near k = (0.21, 0.49, 0)", "distance_to_the_next_conduction_band_of_its_spin_eV": 0.0, "distance_to_the_conduction_bottom_of_the_other_spin_eV": 1.26, "hole_mass_mₑ": 4.0, "hole_masses_by_direction_mₑ": {"along b": 2.8, "along a": 3.8, "along c": 7.8}, "hole_density_of_states_mass_mₑ": 3.2, "effective_density_of_valence_states_at_300_K_per_cm3": 1.4e+20, "valence_top_at": "zone-boundary point k = (0.5, 0, 0.5)", "distance_to_the_next_valence_band_of_its_spin_eV": 0.0, "distance_to_the_valence_top_of_the_other_spin_eV": 2.36}, "ground_state": {"method": "r²SCAN+U", "program": "dft", "energy_above_hull_meV_per_atom": 16, "magnetic_order": "ferromagnetic"}, "notes_on_the_results": {"notes": ["Two bands of one spin meet at the valence top.", "The gap of these bands, 0.24 eV, is well under HSE06's, 1.27, but HSE06 can overstate the gaps of such compounds, so either may be the nearer.", "The real crystal may be a metal, without these band edges.", "The remaining notes are on the crystal's structure and ground state.", "Another structure of this formula, one from the Materials Project in space group Pmn2_1 too but with its atoms arranged differently, lies 15 meV per atom below the crystal."], "on_the_method": {"known_error": "We have no test on magnets or on bands as narrow as its electrons' and holes', whose masses depend strongly on the functional and the U, and whose real carriers often hop as small polarons."}}, "run_times": {"this_property": ["r²SCAN+U single point with band energies, 6 runs (18 atoms, 192 k-points, spin-polarised): from 16 s (bands at 1 k-point) to 2.3 min (bands at 320 k-points) on 16 vCPUs (AMD EPYC), summing to 5.4 min.", "BoltzTraP2, band interpolation and Boltzmann transport (18 atoms, 8 bands, 402 irreducible k-points): 4 s on 4 vCPUs (AMD EPYC).", "Together these used 87 vCPU-minutes."]}}